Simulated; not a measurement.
{"series": "MoF6* + BH2* → MoF5* + BH2F*, on the clean faces of conductors", "what_changes": "the face", "about": "These values are gathered from the members' own records, and the series may have further members that aren't given here. A pair of members is compared in the methods that have both. The methods disagree on it if two put it in opposite orders, each by more than any stated margin, and it's otherwise too close to tell if one is within that margin. Signs are counted likewise. A percentage is null where the mean size is within the margin. Agreement between methods doesn't show that they're right.", "quantities": [{"quantity": "the reaction's energy, in eV", "methods_and_checks": ["Plane-wave PAW DFT. rev-vdW-DF2 made the structures and vibrations, from starts that learned potentials proposed, and r²SCAN+rVV10, optB88-vdW and RPBE are single points on those structures. optB88-vdW is close kin to rev-vdW-DF2, so their agreement shows little, and RPBE has no dispersion, so it binds large fragments too weakly. A star marks what is adsorbed. Each fragment is alone in its cell on a clean face, where a film that grows is crowded and rough. Energies are electronic, with no zero-point energy unless they say so. Against 9 binding energies of H, O and small molecules on Ru, Rh and Ir, derived from measurements, the mean absolute error was 0.33 eV (29% of the mean size) in rev-vdW-DF2, 0.49 (43%) in r²SCAN+rVV10, 0.33 (29%) in optB88-vdW and 0.29 (25%) in RPBE. In rev-vdW-DF2, all of them were too strong. RPBE's error is mostly that of NH₃ and two alkanes, which it binds too weakly or not at all. In rev-vdW-DF2, 7 differences between them of over 0.2 eV (0.61 on average) were 25% off, and 100% had the right sign. So rev-vdW-DF2 missed our pass mark (0.2 eV and 25%, with differences under 50% off and 85% right in sign). Trends between faces are barely tested. No measured case had a halogen, a precursor or a large ligand, or was on Mo or a compound. In all 26 whole reactions that were checked against tabulated enthalpies (of metal halides, carbonyls and RuO₄), all four methods put the way from the gaseous precursor to the film too far uphill, by a mean 1.6 to 1.9 eV a molecule (47% to 57% of the mean size). Their spread doesn't show this error, and how it's shared among the steps is unknown."], "members": [{"member": "Mo(110)", "note": "MoF6* is taken as it lands from the gas, with no full bond from its Mo to the slab. A form with one may be much lower, and may be the one in which it lands on another face. ", "rev-vdW-DF2": -1.61, "r²SCAN+rVV10": -1.52, "optB88-vdW": -1.52, "RPBE": -1.43}, {"member": "Mo(111)", "note": "MoF6* is taken as it lands from the gas, with no full bond from its Mo to the slab. A form with one may be much lower, and may be the one in which it lands on another face.", "rev-vdW-DF2": -1.75, "r²SCAN+rVV10": -1.81, "optB88-vdW": -1.59, "RPBE": -0.91}], "agreement": {"margin": 0.05, "all methods but RPBE": {"on_each_member's_sign": {"agree": 2, "disagree": 0}, "on_each_pair's_order": {"agree": 1, "disagree": 0}}, "all methods": {"on_each_member's_sign": {"agree": 2, "disagree": 0}, "on_each_pair's_order": {"agree": 0, "disagree": 1}}, "r²SCAN+rVV10 against rev-vdW-DF2": {"on_each_member's_sign": {"agree": 2, "disagree": 0}, "on_each_pair's_order": {"agree": 1, "disagree": 0}, "mean_difference": 0.015, "mean_absolute_difference_as_percent_of_the_mean_size": 4.5, "mean_absolute_difference_in_changes_between_members_as_percent_of_their_mean_size": 107.1}, "optB88-vdW against rev-vdW-DF2": {"on_each_member's_sign": {"agree": 2, "disagree": 0}, "on_each_pair's_order": {"agree": 1, "disagree": 0}, "mean_difference": 0.125, "mean_absolute_difference_as_percent_of_the_mean_size": 7.4, "mean_absolute_difference_in_changes_between_members_as_percent_of_their_mean_size": 50.0}, "RPBE against rev-vdW-DF2": {"on_each_member's_sign": {"agree": 2, "disagree": 0}, "on_each_pair's_order": {"agree": 0, "disagree": 1}, "mean_difference": 0.51, "mean_absolute_difference_as_percent_of_the_mean_size": 30.4, "mean_absolute_difference_in_changes_between_members_as_percent_of_their_mean_size": 471.4}}}, {"quantity": "the barrier, as the rise from the reactants to the highest of them, the top and the products, in eV", "methods_and_checks": ["Plane-wave PAW DFT. rev-vdW-DF2 made the structures and vibrations, from starts that learned potentials proposed, and r²SCAN+rVV10, optB88-vdW and RPBE are single points on those structures. optB88-vdW is close kin to rev-vdW-DF2, so their agreement shows little, and RPBE has no dispersion, so it binds large fragments too weakly. A star marks what is adsorbed. Each fragment is alone in its cell on a clean face, where a film that grows is crowded and rough. Energies are electronic, with no zero-point energy unless they say so. Against 15 barriers of small molecules on Ru, Rh, Ir and NiAl, derived from measurements (three are those of functionals that match molecular beams, one of them RPBE), the mean absolute error was 0.41 eV (46% of the mean size) in rev-vdW-DF2, 0.50 (55%) in r²SCAN+rVV10, 0.35 (39%) in optB88-vdW and 0.16 (18%) in RPBE. On average rev-vdW-DF2 put the 7 from the gas 0.56 eV (77%) too low, the 5 splittings on the surface 0.29 eV (31%) too low and the 3 recombinations 0.28 eV (22%) too high. In rev-vdW-DF2, 29 differences between them of over 0.2 eV (0.87 on average) were 58% off, and 86% had the right sign. So rev-vdW-DF2 missed our pass mark (0.2 eV and 25%, with differences under 50% off and 85% right in sign). RPBE met it. Trends between faces are barely tested. No measured case had a halogen, a precursor or a large ligand, or was on Mo or a silicide. In all 26 whole reactions that were checked against tabulated enthalpies (of metal halides, carbonyls and RuO₄), all four methods put the way from the gaseous precursor to the film too far uphill, by a mean 1.6 to 1.9 eV a molecule (47% to 57% of the mean size). Their spread doesn't show this error, and how it's shared among the steps is unknown."], "members": [{"member": "Mo(110)", "note": "On the lowest proposed path DFT couldn't converge this step's saddle, so the barrier is only an estimate, which may be too high or too low. Further bonds part past its top. MoF6* is taken as it lands from the gas, with no full bond from its Mo to the slab. A form with one may be much lower, and may be the one in which it lands on another face. The minimum just before the top, with the reactants side by side, lies 0.32 eV below them apart, so the barrier from there is that much higher.", "r²SCAN+rVV10": 0.15, "optB88-vdW": 0.15, "RPBE": 0.0}, {"member": "Mo(111)", "note": "On the lowest proposed path DFT couldn't converge this step's saddle, so the barrier is only an estimate, which may be too high or too low. MoF6* is taken as it lands from the gas, with no full bond from its Mo to the slab. A form with one may be much lower, and may be the one in which it lands on another face. ", "r²SCAN+rVV10": 0.0, "RPBE": 0.72}]}]}